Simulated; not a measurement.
{"formula": "Bi4Ge3O12", "space_group": "I-43d", "property": "the gap in a hybrid made for molecules, with unscreened exchange at long range", "method": {"name": "a long-range corrected hybrid, starting from the crystal as relaxed in r²SCAN", "program": "dft", "settings": {"hybrid": "LC-wPBE"}, "run_in": "LC-ωPBE", "as_run": ["The DFT code calculated the crystal as relaxed in r²SCAN, with no atom moved, in LC-ωPBE, which has no exact exchange at short range and 100% at long range, on PBE."], "in_general": "CAM-B3LYP (Yanai et al., 2004) and LC-ωPBE (Vydrov and Scuseria, 2006) lack a crystal's screening. Spin–orbit coupling and zero-point motion are left out. Allowing for those, in our tests CAM-B3LYP's gaps were 1 to 3 eV too wide in semiconductors and main-group oxides, and LC-ωPBE's 4 to 5, reaching 5 and 7 with partly filled d shells. CAM-B3LYP was within about 1 eV in alkali halides and alkaline-earth fluorides. The DFT code gives the levels and the moments. Our own scripts find the band edges, taking levels between the k-mesh's points from a like hybrid of shorter range.", "caveats": ["Spin–orbit coupling, which is left out, may narrow this gap. In our tests on 266 insulators with bismuth, pooled over methods from PBE and r²SCAN to hybrids and G₀W₀, it took 0.45 eV off the gap in the median, and up to 1.7."]}, "notes": ["The DFT code calculated the crystal as relaxed in r²SCAN, with no atom moved, in LC-ωPBE, which has no exact exchange at short range and 100% at long range, on PBE."], "values": {"band_gap_by_LC-ωPBE_in_eV": 10.07}, "structure": {"cell": {"a": 10.543}, "sites": [["Bi", "16c", 0.0865, 0.0865, 0.0865], ["Ge", "12a", 0.375, 0, 0.25], ["O", "48e", 0.0383, 0.1238, 0.6804]], "relaxed_in": "r²SCAN", "starting_structure": "a measured one from the Crystallography Open Database"}, "notes_on_the_results": {"notes": ["Band gap (LC-ωPBE): 10.07 eV, indirect, from H to a point near k = (0.73, 0.07, 0). At their nearest, the two edges' k-points lie 0.16 Å⁻¹ apart. The least direct gap is 10.11 eV, at a point near k = (0.8, 0, 0). Spin–orbit coupling, which is left out, may narrow this gap. In our tests on 266 insulators with bismuth, pooled over methods from PBE and r²SCAN to hybrids and G₀W₀, it took 0.45 eV off the gap in the median, and up to 1.7. r²SCAN's own gap is 4.18 eV, and its least direct gap is 4.21 eV. Here k is in the reciprocal axes of the conventional cell."]}, "run_times": {"this_calculation": ["LC-ωPBE single point (38 atoms, 2×2×2 k-mesh): 1.7 min on 16 vCPUs (AMD EPYC).", "The DFT code, double-range-separated hybrid single point with band energies (38 atoms, 2×2×2 k-mesh, bands at 3 k-points): 1.7 min on 16 vCPUs (AMD EPYC).", "Together these used 54 vCPU-minutes."]}}